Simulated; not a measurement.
{"material": "amorphous SiO₂/largely crystalline HfO₂ with an oxide layer of 75% Dy and 25% Sr", "family": "dipole layers between amorphous silica and largely crystalline hafnia", "design": {"dopant": "Dy", "codopant": "Sr", "share": 25}, "added_cations_1e14_per_cm2": {"Dy": 5.44, "Sr": 1.81}, "method": "Learned potentials made this structure. NEP89 quenched the two films, and PET-MAD relaxed them, and then, with every mass set to 25 u, melted the middle of the stack at 5000 K, held it at 3200 K for 4.5 ps, cooled it to 1400 K in 9 ps and then to 100 K, and relaxed it. r²SCAN in our DFT code at 500 eV (PAW, Γ point, dipole correction) then relaxed it for up to 12 steps, towards 0.12 eV/Å. Atoms tagged 0 stayed where the potentials put them, and those tagged 2 moved as one body. The undoped stacks' and crystalline oxides' values were calculated beforehand in our DFT code, with the same PAW files. A threshold shift is the vacuum step of a blank, which is the same stack with a layer of HfO₂, less this stack's. The learned potential is poor for open 4f shells, so it melted Y in place of Dy, and only the DFT relaxation tells the two apart. There Dy is trivalent, with its 4f electrons held in the core, so their levels are left out of the gap.", "check_against_measurements": "This method missed its check: for six elements, differences between mean shifts were 0.32 V off, where 0.25 was allowed and predicting no change gives 0.44. That supports a large change's direction, and not its size. The other quantities are unchecked. Measured with Dy alone, in other stacks: about −0.25 V from a 1 nm cap, of which an unknown share reached the interface (Van Elshocht et al., Journal of Vacuum Science and Technology B 27, 209, 2009). Measured with Sr alone, in other stacks: the most negative of five caps of unknown dose (Kirsch et al., Applied Physics Letters, 2008), whose shifts were 0.25 to 0.6 V in size (Sivasubramani et al., VLSI Symposium 2007).", "limits": "There is no silicon channel, gate metal or fixed charge, and the layer was put at the interface by hand. The potentials have no explicit long-range electrostatics. PET-MAD's energies favour large dipoles more than r²SCAN's do, so it probably exaggerates differences between layers. The slab's free faces can set its gap. The melt's height is fixed by an assumed volume for each oxide, which the added thickness mostly repeats.", "note": "This is one small glass. Its step scatters from glass to glass by 0.6 to 1.2 V, depending on the layer, so only the mean of many is a prediction. A state's shares are as our DFT code divides it among the atoms, and another division would give other shares.", "caution": "Some of these results are doubtful; see the notes after them.", "zero_of_the_shifts": "The blank only adds HfO₂ to HfO₂, which should shift nothing, yet its vacuum step lies 0.26 ± 0.05 V from that of the stack with no layer, for an unknown cause. So the zero of these shifts is unsure by about that much, and those from the blank were mostly more negative than the measured ones.", "threshold_shift_of_all_cells_V": {"mean": -0.654, "standard_error": 0.077, "cells": 128, "mean_from_the_stack_with_no_layer": -0.39}, "r2SCAN": {"vacuum_step_hafnia_less_silica_eV": -1.609, "slab_gap_eV": 3.721, "highest_filled_state_shares": {"Si": 0.04, "O": 0.94, "Hf": 0.0, "Dy": 0.0, "Sr": 0.02}, "lowest_empty_state_shares": {"Si": 0.0, "O": 0.4, "Hf": 0.59, "Dy": 0.0, "Sr": 0.0}, "threshold_shift_V": -0.185, "largest_force_left_eV_per_angstrom": 0.091, "dopants": {"Dy": {"effective_coordination_number": 5.43, "oxygen_bond_angstrom": 2.253, "share_of_its_oxygens_on_Si": 0.41, "share_of_its_oxygens_on_Hf": 0.64}, "Sr": {"effective_coordination_number": 5.0, "oxygen_bond_angstrom": 2.542, "share_of_its_oxygens_on_Si": 0.5, "share_of_its_oxygens_on_Hf": 0.67}}, "Si_O_Si_bridges": 41, "oxygens_on_one_Si": 14, "O_O_bonds": 0}, "structure_from_the_learned_potentials": {"cell_angstrom": [10.5, 10.5, 29.0], "elements": "Si O O Si O O Si O O O O O O O O O O O Si Si O Si O O O O Si Si O O Si O O Si Si O Si O Si Si O O O O Si Si O O O O O O O Si Si O O O Si Si Si O O Si O O O Si O O O Si O O O O Hf O O O O Hf O O O O Hf O O O O O O Hf O Hf O O Hf O O O O Hf Hf Hf Hf Hf O Hf Hf Hf Hf O Hf Hf Hf O Hf O O O O Hf O Hf O O O O O O O O O O Hf O O Hf O Hf O O Dy O O Dy O O Dy Dy O O Sr O O Sr O O O Dy Dy", "tags": "0010011010001101100100001001101110110010011110000110110111001001011101011112112111121122221212222122122211212111212211221112211122121222112221121111111111111111111", "positions_angstrom": [[9.808, 4.388, 6.081], [6.827, 3.411, 7.875], [10.316, 5.05, 14.925], [0.954, 9.727, 6.528], [6.502, 7.398, 5.533], [3.187, 8.499, 9.306], [2.96, 4.45, 9.234], [2.878, 5.903, 8.437], [8.294, 7.508, 9.904], [0.759, 0.532, 5.543], [5.803, 4.938, 6.085], [9.678, 7.114, 7.536], [2.76, 10.391, 11.627], [5.939, 4.072, 10.556], [9.866, 4.404, 7.696], [0.683, 9.671, 12.911], [8.678, 8.747, 12.015], [4.779, 7.23, 7.37], [6.358, 0.833, 6.517], [1.084, 0.115, 11.67], [8.28, 4.0, 5.687], [10.03, 7.358, 5.973], [0.396, 3.266, 5.588], [7.738, 0.859, 7.415], [4.892, 5.695, 12.487], [0.888, 8.255, 5.847], [6.811, 3.658, 6.278], [7.484, 8.438, 11.01], [3.2, 0.683, 9.273], [4.859, 0.7, 7.233], [0.088, 4.403, 9.161], [4.788, 6.791, 10.069], [10.263, 0.071, 15.484], [3.263, 0.778, 7.667], [5.816, 3.209, 9.149], [3.292, 4.482, 10.845], [3.914, 7.117, 8.713], [10.159, 9.804, 7.551], [3.795, 4.159, 18.817], [6.037, 6.415, 6.728], [4.265, 3.652, 8.694], [7.871, 1.142, 14.8], [7.381, 0.857, 11.951], [1.58, 3.706, 8.958], [4.708, 4.305, 11.626], [0.844, 1.93, 6.393], [7.196, 6.24, 7.886], [6.655, 10.052, 5.536], [10.175, 5.834, 5.407], [0.331, 1.511, 11.751], [0.246, 5.82, 9.815], [2.39, 1.992, 6.956], [0.999, 9.782, 10.213], [7.28, 0.656, 10.353], [7.415, 8.677, 5.93], [8.804, 3.106, 12.683], [0.697, 4.008, 12.533], [6.205, 1.701, 9.681], [9.21, 0.554, 8.062], [8.287, 7.394, 8.305], [10.112, 3.02, 11.775], [6.299, 2.237, 5.672], [8.869, 8.301, 5.285], [2.663, 9.849, 10.023], [10.222, 1.77, 7.593], [9.822, 3.41, 10.234], [6.199, 1.962, 18.369], [4.869, 7.124, 11.676], [7.6, 8.695, 7.572], [8.785, 0.608, 9.64], [2.43, 9.941, 7.197], [0.788, 3.988, 14.172], [0.365, 7.71, 16.675], [2.951, 10.431, 20.078], [6.436, 7.339, 19.963], [6.394, 8.894, 23.703], [4.599, 6.915, 19.541], [2.902, 5.209, 19.813], [2.896, 8.897, 23.705], [8.488, 8.593, 15.38], [9.853, 0.011, 20.034], [2.427, 8.668, 13.744], [2.94, 10.038, 15.099], [4.64, 6.492, 21.701], [4.868, 7.546, 17.697], [8.475, 0.605, 17.462], [4.639, 2.494, 23.277], [9.892, 6.456, 23.662], [1.142, 9.216, 21.892], [2.892, 3.642, 23.715], [5.664, 2.697, 15.477], [6.39, 1.201, 23.648], [1.026, 7.276, 13.833], [2.893, 10.331, 22.172], [1.135, 1.246, 21.692], [6.394, 10.332, 22.175], [4.638, 1.241, 21.691], [0.853, 5.358, 17.727], [9.894, 10.336, 22.178], [9.894, 8.899, 23.71], [9.879, 5.36, 19.99], [4.643, 9.214, 21.886], [8.143, 1.245, 21.696], [4.644, 7.748, 23.282], [1.179, 9.562, 19.568], [8.146, 1.091, 19.451], [1.14, 2.494, 23.282], [9.627, 4.138, 18.138], [6.387, 3.642, 23.705], [1.133, 6.353, 19.427], [8.356, 7.042, 19.517], [9.522, 1.905, 15.973], [8.145, 7.748, 23.282], [3.576, 2.672, 19.35], [6.391, 5.082, 22.181], [2.891, 5.083, 22.187], [3.933, 8.955, 16.538], [5.691, 9.234, 15.772], [1.143, 7.75, 23.287], [9.89, 1.203, 23.653], [8.606, 2.965, 19.36], [4.24, 0.197, 17.613], [1.06, 10.082, 17.75], [9.892, 5.086, 22.188], [8.146, 6.494, 21.7], [1.209, 6.336, 15.631], [8.158, 8.402, 18.05], [6.413, 0.08, 20.078], [8.143, 3.968, 21.895], [8.147, 9.217, 21.89], [0.551, 2.49, 14.732], [2.893, 6.455, 23.658], [3.678, 7.97, 12.333], [2.888, 1.2, 23.643], [1.142, 3.969, 21.9], [6.396, 6.452, 23.653], [9.705, 9.255, 16.928], [2.252, 4.557, 14.676], [4.638, 3.965, 21.89], [8.141, 2.496, 23.282], [9.89, 3.645, 23.714], [4.654, 0.993, 19.471], [8.395, 3.475, 16.596], [1.138, 6.497, 21.704], [6.326, 0.815, 16.452], [3.795, 4.153, 17.203], [0.185, 2.555, 17.486], [6.917, 7.446, 16.436], [6.053, 5.563, 15.766], [3.055, 7.421, 15.397], [8.956, 9.957, 13.782], [6.917, 2.448, 13.327], [5.235, 4.946, 19.173], [6.735, 9.62, 10.185], [2.203, 1.504, 16.592], [10.352, 7.92, 19.516], [6.348, 7.717, 11.905], [0.047, 7.229, 11.524], [8.018, 5.68, 18.077], [4.851, 3.271, 12.851], [2.577, 7.833, 19.393], [6.443, 4.073, 17.356], [4.434, 4.479, 14.881]]}, "structure_after_r2SCAN": {"cell_angstrom": [10.5, 10.5, 29.0], "elements": "Si O O Si O O Si O O O O O O O O O O O Si Si O Si O O O O Si Si O O Si O O Si Si O Si O Si Si O O O O Si Si O O O O O O O Si Si O O O Si Si Si O O Si O O O Si O O O Si O O O O Hf O O O O Hf O O O O Hf O O O O O O Hf O Hf O O Hf O O O O Hf Hf Hf Hf Hf O Hf Hf Hf Hf O Hf Hf Hf O Hf O O O O Hf O Hf O O O O O O O O O O Hf O O Hf O Hf O O Dy O O Dy O O Dy Dy O O Sr O O Sr O O O Dy Dy", "tags": "0010011010001101100100001001101110110010011110000110110111001001011101011112112111121122221212222122122211212111212211221112211122121222112221121111111111111111111", "positions_angstrom": [[9.808, 4.388, 6.081], [6.827, 3.411, 7.875], [10.494, 5.238, 14.494], [0.954, 9.727, 6.528], [6.502, 7.398, 5.533], [3.188, 8.493, 9.296], [2.957, 4.456, 9.22], [2.878, 5.903, 8.437], [8.316, 7.508, 9.884], [0.759, 0.532, 5.543], [5.803, 4.938, 6.085], [9.678, 7.114, 7.536], [2.729, 10.337, 11.59], [5.95, 4.078, 10.544], [9.866, 4.404, 7.696], [0.701, 9.713, 12.836], [8.782, 8.717, 12.008], [4.779, 7.23, 7.37], [6.358, 0.833, 6.517], [1.037, 0.118, 11.566], [8.28, 4.0, 5.687], [10.03, 7.358, 5.973], [0.396, 3.266, 5.588], [7.738, 0.859, 7.415], [4.894, 5.703, 12.444], [0.888, 8.255, 5.847], [6.811, 3.658, 6.278], [7.587, 8.428, 11.013], [3.267, 0.69, 9.27], [4.859, 0.7, 7.233], [0.079, 4.422, 9.154], [4.841, 6.777, 10.023], [10.431, 0.251, 15.252], [3.263, 0.778, 7.667], [5.817, 3.206, 9.143], [3.284, 4.492, 10.826], [3.914, 7.117, 8.713], [10.159, 9.804, 7.551], [4.039, 4.345, 18.569], [6.037, 6.415, 6.728], [4.265, 3.652, 8.694], [8.037, 1.383, 14.624], [7.526, 0.961, 11.936], [1.574, 3.732, 8.938], [4.694, 4.308, 11.592], [0.844, 1.93, 6.393], [7.196, 6.24, 7.886], [6.655, 10.052, 5.536], [10.175, 5.834, 5.407], [0.209, 1.477, 11.769], [0.155, 5.79, 9.919], [2.39, 1.992, 6.956], [1.0, 9.969, 10.051], [7.306, 0.67, 10.361], [7.415, 8.677, 5.93], [8.87, 3.414, 12.558], [0.844, 3.989, 12.284], [6.216, 1.7, 9.691], [9.21, 0.554, 8.062], [8.287, 7.394, 8.305], [10.143, 3.035, 11.66], [6.299, 2.237, 5.672], [8.869, 8.301, 5.285], [2.653, 9.858, 9.958], [10.222, 1.77, 7.593], [9.823, 3.316, 10.113], [6.436, 2.13, 18.123], [5.007, 7.12, 11.614], [7.6, 8.695, 7.572], [8.786, 0.576, 9.631], [2.43, 9.941, 7.197], [0.977, 4.079, 13.922], [0.455, 7.834, 16.255], [3.186, 10.589, 19.784], [6.668, 7.553, 19.696], [6.634, 9.031, 23.408], [4.844, 7.107, 19.274], [3.126, 5.364, 19.548], [3.136, 9.033, 23.41], [8.604, 8.832, 15.139], [10.084, 0.166, 19.73], [2.553, 8.818, 13.462], [3.084, 10.163, 14.843], [4.881, 6.628, 21.405], [5.091, 7.73, 17.43], [8.668, 0.768, 17.215], [4.879, 2.63, 22.982], [10.132, 6.592, 23.366], [1.383, 9.352, 21.596], [3.133, 3.779, 23.419], [5.873, 2.878, 15.318], [6.63, 1.337, 23.352], [1.324, 7.286, 13.509], [3.133, 10.468, 21.876], [1.375, 1.382, 21.397], [6.635, 10.468, 21.88], [4.879, 1.377, 21.396], [1.08, 5.55, 17.431], [10.134, 10.472, 21.882], [10.134, 9.035, 23.414], [10.143, 5.509, 19.718], [4.884, 9.35, 21.59], [8.383, 1.381, 21.4], [4.884, 7.884, 22.986], [1.414, 9.735, 19.27], [8.36, 1.259, 19.194], [1.38, 2.63, 22.986], [9.866, 4.304, 17.908], [6.628, 3.779, 23.409], [1.374, 6.518, 19.154], [8.582, 7.228, 19.243], [9.692, 2.063, 15.783], [8.386, 7.884, 22.987], [3.835, 2.854, 19.089], [6.631, 5.219, 21.885], [3.132, 5.219, 21.892], [4.094, 9.119, 16.278], [5.839, 9.406, 15.496], [1.384, 7.886, 22.991], [10.131, 1.34, 23.357], [8.81, 3.136, 19.098], [4.449, 0.376, 17.336], [1.325, 10.165, 17.431], [10.133, 5.222, 21.893], [8.386, 6.63, 21.404], [1.439, 6.458, 15.366], [8.341, 8.582, 17.794], [6.637, 0.223, 19.786], [8.384, 4.104, 21.599], [8.387, 9.353, 21.594], [0.695, 2.616, 14.512], [3.133, 6.591, 23.363], [3.967, 8.14, 12.235], [3.129, 1.337, 23.347], [1.382, 4.106, 21.604], [6.636, 6.588, 23.357], [9.89, 9.407, 16.654], [2.42, 4.612, 14.47], [4.878, 4.101, 21.594], [8.381, 2.633, 22.986], [10.13, 3.781, 23.419], [4.88, 1.161, 19.192], [8.663, 3.715, 16.343], [1.379, 6.633, 21.409], [6.516, 0.95, 16.233], [4.0, 4.374, 16.96], [0.413, 2.713, 17.263], [7.079, 7.639, 16.189], [6.287, 5.719, 15.533], [3.221, 7.546, 15.208], [9.069, 10.195, 13.548], [7.004, 2.637, 13.205], [5.478, 5.132, 18.917], [6.746, 9.631, 10.305], [2.395, 1.644, 16.26], [10.592, 8.082, 19.18], [6.543, 7.525, 11.854], [-0.427, 6.477, 12.05], [8.24, 5.85, 17.855], [4.849, 3.272, 12.803], [2.809, 7.995, 19.116], [6.706, 4.242, 17.119], [4.61, 4.639, 14.749]]}, "notes_on_the_results": {"known_limit": "Where our DFT code holds a lanthanide's 4f shell in the core, it uses pslibrary's PAW files with an added f projector. That projector was set by agreement with VASP, so a repeat in VASP isn't wholly independent. "}, "run_times": ["melt and quench of 2 cells with the learned potential PET-MAD, 64 runs (163 atoms): 3,008 to 5,317 s each on 4 vCPUs (AMD EPYC, Intel Xeon).", "r²SCAN relaxation in our DFT code, 128 runs (163 atoms): 132 to 800 s each on 16 vCPUs (AMD EPYC, Intel Xeon).", "HSE06 single point in our DFT code, 4 runs (163 atoms): 485 to 1,202 s each on 16 vCPUs (AMD EPYC, Intel Xeon)."]}